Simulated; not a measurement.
{"material": "amorphous Fe₆₉Co₁₈Y₁₃", "nominal_atomic_percent": {"Co": 18.0, "Fe": 69.0, "Y": 13.0}, "how_its_cells_were_made": "The learned potential PET-OMat-S 1.0 cooled 4 melts of about 100 atoms (starting temperature 1700 to 1900 K) at 13 to 15 K/ps, with its pressure corrected to DFT's, to 45% of their starting temperature, and then to 300 K in a few ps. VASP, in r²SCAN at one k-point, with collinear spin from a ferromagnetic start, then relaxed each glass's atoms and volume at 0 K. So fast a quench leaves more disorder than a real glass has, and the composition may really crystallise or unmix.", "cell": "Number 3 of 4. One cell's values scatter about the glass's.", "atoms_in_the_cell": {"Co": 17, "Fe": 67, "Y": 13}, "structure": {"method": "A learned potential's quench, relaxed in r²SCAN by VASP.", "cubic_cell_side_angstrom": 11.131, "positions_angstrom": {"Co": [[7.88, 1.89, 9.78], [7.57, 7.65, 2.9], [6.58, 10.04, 8.18], [7.22, 9.37, 1.17], [0.93, 6.31, 10.02], [10.68, 10.11, 9.23], [1.27, 0.46, 9.76], [2.61, 3.77, 1.61], [9.97, 2.66, 2.3], [2.22, 4.22, 10.42], [5.68, 2.01, 10.73], [6.79, 1.2, 7.53], [4.08, 9.38, 4.21], [7.39, 3.72, 1.75], [3.91, 7.7, 10.81], [2.07, 8.51, 0.95], [7.09, 3.22, 6.14]], "Fe": [[1.83, 4.71, 7.91], [7.19, 4.21, 10.32], [2.33, 2.49, 6.44], [10.61, 5.56, 7.99], [11.08, 4.02, 9.76], [3.27, 6.09, 9.36], [8.95, 5.43, 1.93], [7.35, 7.89, 8.09], [5.37, 4.82, 5.35], [0.73, 2.26, 0.41], [4.06, 4.94, 3.2], [10.33, 4.63, 3.67], [6.36, 9.92, 3.59], [8.96, 6.72, 6.6], [7.08, 0.97, 4.95], [2.33, 10.34, 3.03], [0.01, 9.32, 2.18], [8.77, 9.79, 3.03], [8.68, 11.13, 8.64], [4.75, 0.67, 3.66], [7.34, 6.66, 0.34], [0.64, 4.59, 5.64], [8.32, 5.93, 9.04], [0.19, 6.86, 1.61], [1.61, 5.55, 3.46], [0.25, 10.01, 4.39], [1.54, 1.12, 4.43], [11.07, 3.1, 7.42], [3.62, 8.91, 6.4], [4.88, 8.44, 8.33], [8.48, 8.82, 10.01], [3.27, 2.08, 10.87], [8.73, 3.57, 8.45], [3.26, 0.11, 5.55], [3.01, 4.74, 5.63], [6.41, 5.55, 2.8], [6.76, 10.95, 10.3], [0.19, 0.72, 2.53], [1.04, 3.13, 3.14], [10.36, 1.73, 9.28], [5.57, 10.51, 6.01], [10.1, 7.91, 8.49], [4.71, 2.42, 1.8], [9.88, 6.19, 10.78], [7.84, 5.24, 4.57], [3.56, 6.89, 4.68], [2.4, 6.11, 1.0], [6.04, 8.56, 10.4], [4.18, 6.39, 7.09], [9.36, 4.31, 6.1], [8.44, 2.9, 4.09], [0.24, 4.57, 1.13], [9.51, 0.64, 4.18], [6.99, 5.36, 7.17], [4.96, 1.96, 5.91], [1.82, 8.0, 3.33], [11.03, 8.55, 10.88], [9.28, 3.31, 0.12], [8.99, 1.73, 6.62], [5.77, 6.32, 9.22], [10.76, 2.44, 5.02], [1.43, 10.77, 0.7], [3.42, 2.78, 4.1], [1.78, 2.44, 8.88], [5.98, 3.08, 3.77], [9.2, 8.06, 1.25], [2.56, 1.41, 2.1]], "Y": [[4.77, 3.66, 8.3], [1.25, 7.31, 6.39], [4.07, 0.4, 8.41], [7.21, 1.08, 1.98], [6.24, 7.62, 5.41], [4.87, 4.79, 0.37], [4.79, 7.72, 2.16], [9.64, 0.0, 0.37], [8.7, 9.78, 6.15], [10.04, 7.32, 4.07], [2.15, 8.86, 9.2], [0.59, 0.14, 7.0], [4.36, 10.63, 0.82]]}}, "density": {"method": "The volume that VASP's r²SCAN gave after the learned potential's quench.", "known_error": "Against 31 measured amorphous metals it was 3% high on average, and its root-mean-square error in a change was 9%.", "g_per_cm3": 7.1}}